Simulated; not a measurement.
{"formula": "Fe3Al2Si4", "space_group": "Cmcm", "property": "lattice thermal conductivity", "of": {"temperature_K": 300}, "method": {"name": "the phonons' Boltzmann equation with three-phonon, four-phonon and isotope scattering but none by electrons, and wave-like tunnelling between branches, on forces from r²SCAN", "program": "The DFT code, phono3py 4.13 and FourPhonon 1.3, with our own scripts for the force constants", "known_error": "In our test on six metals, against the lattice's part in published calculations that have the electrons' scattering, three came within 15% and three were about 2 to 4 times too high, and four carbides and nitrides that we checked for their high values were 4 to 9 times too high."}, "notes": ["The conductivity is a mean over directions, for the perfect lattice as it is at 0 K, whether or not that survives to this temperature.", "The force constants were fitted to the forces in 78 randomly displaced supercells, without the long-range forces of Born charges, which need a gap.", "In r²SCAN the crystal has no gap, or one of under 0.1 eV. Heat that electrons carry, which is most of a good metal's, is left out, and so is their scattering of phonons. In our test, InAs, InSb and black phosphorus, whose calculated gaps are under 0.1 eV, came within 13% of their measured conductivities. Cu, TiC and θ-TaN came within 15% of the lattice's part in published calculations that have that scattering, but W was 4 times as high. Al was about 2 to 3.5 times as high as published even without it. TiN, HfN, TaC and NbC, which were checked for their high values, were 4 to 9 times as high as published lattice parts.", "The strongest bonds set the cubic forces' share, which says little of a loosely held atom.", "The carriers' medians are weighted by the heat that each mode carries, and that of the free path needn't be the product of the other two. These medians follow whichever modes still carry the heat, so more scattering can raise them.", "Branches are counted from the lowest at each wavevector.", "The phonons' mesh has 390 wavevectors, and a listed mode's share of the heat is that of all its equivalent wavevectors together. The modes nearest Γ also stand for the longer waves that the mesh misses, so their shares, and those of the lowest frequencies, depend on the mesh.", "Tunnelling between branches is in the conductivity, and is left out of the shares of the heat and of the medians. Tunnelling isn't calculated again for any figure in grains, with one isotope or without four-phonon scattering.", "The grains' walls are taken to scatter every phonon.", "The heat capacity and the diffusivity too are the vibrations' alone.", "The supercells' electrons are smeared by 0.2 eV, which weakens any anomaly that comes from the Fermi surface.", "Wavevectors q are in the reciprocal axes of the conventional cell.", "The remaining notes are on the crystal's structure and ground state.", "r²SCAN puts the magnetic metals Cr, Fe and Co too low in energy beside many of their compounds, so one that has been made can seem unstable, most of all where that element is among its competing phases."], "structure": {"cell": {"a": 3.626, "b": 12.121, "c": 9.977}, "sites": [["Fe", "4c", 0, 0.1471, 0.25], ["Fe", "8f", 0, 0.35, 0.1258], ["Al", "8f", 0, 0.4425, 0.6097], ["Si", "4c", 0, 0.7585, 0.25], ["Si", "4c", 0, 0.9539, 0.25], ["Si", "8f", 0, 0.1809, 0.0134]], "relaxed_in": "r²SCAN", "starting_structure": "a measured one from the Crystallography Open Database"}, "values": {"conductivity_W_per_m_K": 8.2, "conductivity_by_axis_W_per_m_K": {"a": 9.5, "b": 6.7, "c": 8.3}, "isotopically_pure_conductivity_W_per_m_K": 8.3, "conductivity_in_100_nm_grains_W_per_m_K": 6.0, "lattice_thermal_diffusivity_mm2_per_s": 2.9, "isochoric_heat_capacity_MJ_per_m3_K": 2.83, "heat_carriers": {"median_free_path_nm": 24, "median_speed_km_per_s": 4.3, "median_lifetime_ps": 5.2, "percent_of_heat_capacity_that_carries_half_the_heat": 1.0}, "frequency_below_which_heat_is_carried_cm-1": {"50%": 105, "90%": 281}, "percent_of_heat_by_frequency_cm-1": {"0 to 100": 47, "100 to 150": 20, "150 to 200": 11, "200 to 250": 8, "250 to 300": 7, "300 to 350": 4, "over 350": 3}, "percent_of_heat_by_branch": {"1": 16, "2": 19, "3": 24, "4": 6, "5": 6, "6": 2, "7 to 54": 27}, "modes_that_carry_the_most_heat": [{"branch": 3, "at": "q = (0, 0, 1/5)", "equivalent_wavevectors": 2, "frequency_cm-1": 57, "speed_km_per_s": 8.3, "lifetime_ps": 31, "percent_of_heat": 4.0}, {"branch": 3, "at": "q = (1/13, 0, 0)", "equivalent_wavevectors": 2, "frequency_cm-1": 61, "speed_km_per_s": 8.5, "lifetime_ps": 23, "percent_of_heat": 3.5}, {"branch": 3, "at": "q = (0, 1/3, 0)", "equivalent_wavevectors": 2, "frequency_cm-1": 75, "speed_km_per_s": 8.0, "lifetime_ps": 18, "percent_of_heat": 3.3}, {"branch": 3, "at": "q = (0, 1/3, 1/5)", "equivalent_wavevectors": 4, "frequency_cm-1": 88, "speed_km_per_s": 7.2, "lifetime_ps": 12, "percent_of_heat": 2.7}, {"branch": 3, "at": "q = (1/13, 1/3, 0)", "equivalent_wavevectors": 4, "frequency_cm-1": 95, "speed_km_per_s": 7.7, "lifetime_ps": 8.9, "percent_of_heat": 2.2}, {"branch": 3, "at": "q = (1/13, 1/3, 1/5)", "equivalent_wavevectors": 8, "frequency_cm-1": 105, "speed_km_per_s": 6.9, "lifetime_ps": 5.9, "percent_of_heat": 2.0}, {"branch": 2, "at": "q = (1/13, 1/3, 1/5)", "equivalent_wavevectors": 8, "frequency_cm-1": 68, "speed_km_per_s": 5.0, "lifetime_ps": 10, "percent_of_heat": 1.9}, {"branch": 3, "at": "q = (1/13, 0, 1/5)", "equivalent_wavevectors": 4, "frequency_cm-1": 81, "speed_km_per_s": 7.9, "lifetime_ps": 8.2, "percent_of_heat": 1.8}], "heat_capacity_weighted_anharmonic_linewidth_percent_of_frequency": 0.97, "cubic_forces_at_classical_thermal_displacements_percent_of_harmonic": 13, "four_phonon_percent_of_heat_carrying_phonons_scattering": 4, "tunnelling_percent_of_conductivity": 5}, "ground_state": {"method": "r²SCAN", "program": "dft", "energy_above_hull_meV_per_atom": 26, "magnetic_order": "none"}, "notes_on_the_results": {"notes": ["The conductivity would be 4% higher without four-phonon scattering, and unchanged in the relaxation-time approximation.", "Our own correction for the longest sound waves, which phono3py's mesh samples poorly, gives 13% of the conductivity.", "A separate calculation of its harmonic spectrum, by frozen waves, found no imaginary mode at its own wavevectors."]}, "run_times": {"this_property": ["Drawing of randomly displaced supercells: 2 s on 4 vCPUs (Intel Xeon).", "r²SCAN single point, 82 runs: from 32 s (54 atoms, 3×3×3 k-mesh) to 10 min (90 atoms, 28 k-points) on 16 vCPUs, summing to 2.4 h.", "phono3py and FourPhonon, phonon Boltzmann transport with three-phonon scattering and randomly sampled four-phonon processes, after a fit of force constants to given forces (18 atoms, 390 three-phonon q-points): 4.2 min on 16 vCPUs (AMD EPYC).", "Together these used 40 vCPU-hours."]}}